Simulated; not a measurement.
{"formula": "TiPtAl", "space_group": "P6_3/mmc", "property": "surface energy and work function", "of": {"face": "(0 0 0 1)", "terminations": ["PtAl, with Ti at 1.39 Å beneath it as cut", "Ti, with PtAl at 1.35 Å beneath it as cut"]}, "method": {"name": "r²SCAN on a slab", "program": "dft", "known_error": "In our r²SCAN tests on four faces of Fe and Ni, work functions were 0.25 to 1.0 eV too low, and Fe's mean surface energy matched measurement; other magnets' are untested."}, "notes": ["Those differ slightly, which adds to the error of any difference between the runs, and can by itself fail a check.", "The slab was started in the crystal's magnetic order, and no other was tried at the face.", "The surface stress is rough: in our test on one face of a metal, it went from 0.8 to 1.9 N/m with the mesh and the thickness.", "The moments are sizes, for each element's outermost atoms, however deep those lie. Each is within a sphere whose radius is about 0.4 of its atom's shortest bond, so a change in that bond at the face changes the value by that alone.", "The cut breaks 17.9 Ti–Al (2.90 Å), 17.9 Ti–Pt (2.90 Å), 11.9 Pt–Al (2.74 Å) and 6.0 Ti–Ti (2.79 Å) bonds per nm², for the two new faces together.", "The slab's two sides differ, so its energy and stress are their means, and any pair of numbers is in the order of the terminations.", "The slab is bare and stoichiometric. A learned potential (PET-OMat) chose its cut and starting positions, from which r²SCAN relaxed it, with its middle held. A reconstruction may have been missed, and no other thickness was tried.", "The values leave out spin–orbit coupling.", "The remaining notes are on the crystal's structure and ground state.", "A real form can lie above another if it is made at high pressure or temperature. DFT can also misrank two forms, as r²SCAN puts rutile above anatase, and hcp Co above bcc.", "r²SCAN can give a metal moments that are too large, or that the real one lacks, and can choose the wrong order."], "caution": "The crystal's structure or ground state is in some doubt; see the notes after the results.", "values": {"mean_surface_energy_J_per_m2": 1.59, "work_function_eV": [4.63, 3.19], "mean_tensile_surface_stress_averaged_over_directions_N_per_m": 2.1, "outer_atoms_move_out_from_slab_middle_A": [{"Pt": -0.25, "Al": 0.09}, {"Ti": -0.18}], "moment_within_spheres_of_topmost_atoms_μB": [{"Ti": 0.27}, {"Ti": 0.57}], "their_moment_within_spheres_in_the_crystal_μB": [{"Ti": 0.4}, {"Ti": 0.4}]}, "structure": {"cell": {"a": 4.397, "c": 5.488}, "sites": [["Ti", "2a", 0, 0, 0], ["Pt", "2c", "1/3", "2/3", 0.25], ["Al", "2d", "1/3", "2/3", 0.75]], "relaxed_in": "r²SCAN", "starting_structure": "a calculated one from the Materials Project", "slab": {"atoms": 12, "thickness_A": 11.0, "surface_cell": {"a": 4.4, "b": 4.4, "gamma": 120.0}}}, "ground_state": {"method": "r²SCAN", "program": "dft", "energy_above_hull_meV_per_atom": 9, "magnetic_order": "antiferromagnetic"}, "notes_on_the_results": {"notes": ["Another cut of this face gives 1.58 J/m², as the mean of its two sides.", "The remaining notes are on the crystal's structure and ground state.", "The crystal lies 9 meV per atom above another structure of this formula, one built by analogy with a form of HfPtAl, in space group P-62c.", "In its magnetic order, a distortion shifts atoms by up to 0.02 Å, which is averaged out in the structure that is given."]}, "run_times": {"this_property": ["The learned potential PET-OMat, first guess at the structure, which DFT may not use (12 atoms): 7 s on 4 vCPUs (Intel Xeon).", "The learned potential PET-OMat, screening and relaxations of candidate slabs, 4 runs: from 32 s (at most 96 atoms, 1 face) to 3.2 min (at most 96 atoms, 12 faces) on 16 vCPUs (AMD EPYC), summing to 5.2 min.", "r²SCAN relaxation in a fixed cell, 3 runs (spin-polarised, cell with vacuum, 5 steps): from 18 s (12 atoms, 81 k-points) to 2.1 min (36 atoms, 36 k-points) on 16 vCPUs (AMD EPYC), summing to 2.8 min.", "r²SCAN single point, 7 runs (spin-polarised): from 22 s (12 atoms, 169 k-points, cell with vacuum) to 2.5 min (12 atoms, 1,170 k-points) on 16 vCPUs, summing to 9.1 min.", "r²SCAN relaxation in a fixed cell (60 atoms, 18 k-points, spin-polarised, cell with vacuum, 8 steps): 91 min on 16 vCPUs (AMD EPYC).", "Together these used 29 vCPU-hours.", "These runs were for 4 cuts of its faces together."]}}